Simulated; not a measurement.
{"formula": "Y6NiGa2", "space_group": "P-62m", "property": "relaxed structure and formation energy", "method": {"name": "r²SCAN", "program": "dft", "known_error": "On magnetic metals in our tests, it missed measured formation enthalpies by 0.08 eV per atom and volumes by 2% on average. Its competing phases and elements may have used any of our builds. Put on one zero, their energies agreed within 0.13 meV per atom in nine of ten, but about one magnetic run in fifty ended in another state."}, "notes": ["A learned potential took the relaxation's first steps, and DFT finished it. No distortion of lower symmetry was looked for, except any that an order of spins or orbitals brings, so the crystal may be unstable against one.", "The hull is built from a list of measured and predicted phases of these elements, in the same method. Most of those were relaxed by a learned potential and then loosely by DFT, which in a few left the potential's cell as it was.", "In our tests the cohesive energies of 22 transition metals missed by 0.4 eV per atom on average, and a compound carries its elements' errors in proportion.", "The states at the Fermi level are averaged over about 0.1 eV.", "A label such as Y1 counts that element's sites, in the structure's order.", "The formation energy is relative to hcp Y (ferromagnetic in r²SCAN, unlike the real metal; the moments lower that metal by about 40 meV per Y atom), ferromagnetic fcc Ni and α-Ga.", "Our list of phases has no other structure of this formula, so none was compared.", "r²SCAN can give a metal moments that are too large, or that the real one lacks, and can choose the wrong order."], "values": {"formation_energy_eV_per_atom": -0.409, "energy_above_hull_meV_per_atom": 45, "cohesive_energy_eV_per_atom": 4.3, "band_gap_eV": 0.0, "states_at_fermi_level_per_eV_per_atom": 0.7, "unenhanced_sommerfeld_coefficient_mJ_per_K2_per_mol_of_atoms": 1.64, "density_g_per_cm3": 5.22, "volume_Å3_per_atom": 25.86, "magnetic_order": "ferromagnetic", "kind_of_order_is_decided_in_this_method": true, "net_moment_μB_per_formula_unit": 2.91, "dimensions_of_bonding": 3, "is_polar": false, "nearest_neighbours_Å": {"Y–Ni": 2.79, "Y–Ga": 3.18}, "neighbours": {"Y1": "4 Ga at 3.18 Å, 1 Ni at 3.45 Å and 8 Y (2 at 3.49, 4 at 3.55 and 2 at 3.78 Å)", "Y2": "2 Ni at 2.79 Å (85° apart), 2 Ga at 3.26 Å and 8 Y (2 at 3.49, 4 at 3.55 and 2 at 3.56 Å)", "Ni": "9 Y (6 at 2.79 and 3 at 3.45 Å)", "Ga": "9 Y (6 at 3.18 and 3 at 3.26 Å)"}, "shortest_distances_of_other_pairs_Å": {"Ni–Ni": 3.78, "Ga–Ga": 3.78}, "lowest_mixture_of_other_formulas": [{"formula": "Y3Ga2", "space_group": "I4/mcm", "share_of_atoms": 0.556, "formation_energy_eV_per_atom": -0.653, "structure_is_from": "the Materials Project"}, {"formula": "Y3Ni", "space_group": "Pnma", "share_of_atoms": 0.444, "formation_energy_eV_per_atom": -0.206, "structure_is_from": "the Materials Project"}], "energy_above_that_mixture_meV_per_atom": 45}, "structure": {"cell": {"a": 8.434, "c": 3.777}, "sites": [["Y", "3f", 0.4085, 0, 0], ["Y", "3g", 0.7563, 0, 0.5], ["Ni", "1a", 0, 0, 0], ["Ga", "2d", "1/3", "2/3", 0.5]], "relaxed_in": "r²SCAN", "before_relaxation": {"source": "a calculated one from the Alexandria database", "space_group": "P-62m", "cell": {"a": 8.477, "c": 3.725}, "sites": [["Y", "3f", 0.4064, 0, 0], ["Y", "3g", 0.7569, 0, 0.5], ["Ni", "1a", 0, 0, 0], ["Ga", "2d", "1/3", "2/3", 0.5]]}}, "run_times": {"relaxation_and_ground_state": ["The learned potential PET-OMat, first guess at the structure, which DFT may not use (9 atoms): 10 s on 4 vCPUs (AMD EPYC).", "r²SCAN single point, 7 runs (9 atoms): from 16 s (275 k-points, light settings) to 63 s (468 k-points, spin-polarised) on 4 vCPUs (AMD EPYC), summing to 4.2 min.", "r²SCAN single point, 7 runs (spin-polarised): from 33 s (9 atoms, 275 k-points, light settings) to 1.8 min (18 atoms, 216 k-points, light settings) on 16 vCPUs (AMD EPYC), summing to 6.9 min.", "r²SCAN relaxation, 2 runs (spin-polarised): 23 s (9 atoms, 250 k-points, 5 steps) and 43 s (18 atoms, 84 k-points, 4 steps) on 16 vCPUs (AMD EPYC).", "r²SCAN single point with band energies (9 atoms, 468 k-points, bands at 108 k-points, spin-polarised): 31 s on 16 vCPUs (AMD EPYC).", "Together these used 2.6 vCPU-hours."]}}